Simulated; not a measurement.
{"formula": "K6MgO4", "space_group": "P6_3mc", "property": "lattice thermal conductivity", "of": {"temperature_K": 300}, "method": {"name": "the phonons' Boltzmann equation with three-phonon, four-phonon and isotope scattering, and wave-like tunnelling between branches, on forces from r²SCAN", "program": "The DFT code, phono3py 4.13 and FourPhonon 1.3, with our own scripts for the force constants", "known_error": "In our test of r²SCAN near 300 K on 7 crystals with such strongly damped phonons, it was typically a factor of 1.4 from the measured value, and mostly too low."}, "notes": ["The crystal is taken as perfectly ordered, and any mixing of its elements on one kind of site, as in a solid solution, would usually lower the conductivity, and greatly if their masses differ widely.", "The conductivity is a mean over directions, for the perfect lattice as it is at 0 K, whether or not that survives to this temperature.", "The force constants were fitted to the forces in 64 randomly displaced supercells, with Born charges found by perturbation theory with r²SCAN.", "The strongest bonds set the cubic forces' share, which says little of a loosely held atom.", "The carriers' medians are weighted by the heat that each mode carries, and that of the free path needn't be the product of the other two. These medians follow whichever modes still carry the heat, so more scattering can raise them.", "Branches are counted from the lowest at each wavevector.", "The phonons' mesh has 343 wavevectors, and a listed mode's share of the heat is that of all its equivalent wavevectors together. The modes nearest Γ also stand for the longer waves that the mesh misses, so their shares, and those of the lowest frequencies, depend on the mesh.", "Tunnelling between branches is in the conductivity, and is left out of the shares of the heat and of the medians.", "An element's sites are numbered in the order in which the structure lists them.", "Wavevectors q are in the reciprocal axes of the conventional cell.", "The remaining notes are on the crystal's structure and ground state.", "The gap in r²SCAN is typically 20 to 30% too narrow, by our tests."], "caution": "Some of these results are doubtful; see the notes after them.", "values": {"conductivity_W_per_m_K": 1.8, "conductivity_by_axis_W_per_m_K": {"a": 1.7, "b": 1.7, "c": 2.0}, "isotopically_pure_conductivity_W_per_m_K": 1.8, "conductivity_in_100_nm_grains_W_per_m_K": 1.4, "conductivity_by_axis_within_one_100_nm_grain_W_per_m_K": {"a": 1.4, "b": 1.4, "c": 1.6}, "frequency_below_which_heat_is_carried_in_100_nm_grains_cm-1": {"50%": 48, "90%": 161}, "percent_of_heat_by_the_lowest_three_branches_in_100_nm_grains": 76, "lattice_thermal_diffusivity_mm2_per_s": 0.9, "isochoric_heat_capacity_MJ_per_m3_K": 2.02, "heat_carriers": {"median_free_path_nm": 23, "median_speed_km_per_s": 2.6, "median_lifetime_ps": 7.9, "percent_of_heat_capacity_that_carries_half_the_heat": 0.5}, "frequency_below_which_heat_is_carried_cm-1": {"50%": 42, "90%": 139}, "percent_of_heat_by_frequency_cm-1": {"0 to 25": 14, "25 to 50": 49, "50 to 75": 19, "75 to 100": 5, "100 to 125": 2, "125 to 150": 3, "150 to 175": 2, "175 to 200": 1, "200 to 225": 0, "225 to 250": 1, "over 250": 5}, "percent_of_heat_by_branch": {"1": 26, "2": 31, "3": 25, "4": 2, "5": 1, "6": 0, "7 to 66": 15}, "modes_that_carry_the_most_heat": [{"branch": 3, "at": "q = (1/7, 0, 0)", "equivalent_wavevectors": 6, "frequency_cm-1": 32, "speed_km_per_s": 4.8, "lifetime_ps": 16, "percent_of_heat": 7.3}, {"branch": 3, "at": "q = (1/7, 0, 1/7)", "equivalent_wavevectors": 12, "frequency_cm-1": 48, "speed_km_per_s": 4.7, "lifetime_ps": 7.9, "percent_of_heat": 6.8}, {"branch": 2, "at": "q = (1/7, 0, 0)", "equivalent_wavevectors": 6, "frequency_cm-1": 19, "speed_km_per_s": 2.8, "lifetime_ps": 36, "percent_of_heat": 6.0}, {"branch": 2, "at": "q = (1/7, 0, 1/7)", "equivalent_wavevectors": 12, "frequency_cm-1": 27, "speed_km_per_s": 2.7, "lifetime_ps": 20, "percent_of_heat": 5.7}, {"branch": 1, "at": "q = (1/7, 0, 1/7)", "equivalent_wavevectors": 12, "frequency_cm-1": 26, "speed_km_per_s": 2.6, "lifetime_ps": 18, "percent_of_heat": 4.9}, {"branch": 1, "at": "q = (1/7, 0, 0)", "equivalent_wavevectors": 6, "frequency_cm-1": 17, "speed_km_per_s": 2.5, "lifetime_ps": 34, "percent_of_heat": 4.4}, {"branch": 3, "at": "q = (0, 0, 1/7)", "equivalent_wavevectors": 2, "frequency_cm-1": 37, "speed_km_per_s": 5.0, "lifetime_ps": 13, "percent_of_heat": 2.8}, {"branch": 3, "at": "q = (1/7, 1/7, 1/7)", "equivalent_wavevectors": 12, "frequency_cm-1": 63, "speed_km_per_s": 3.9, "lifetime_ps": 4.4, "percent_of_heat": 2.1}], "heat_capacity_weighted_anharmonic_linewidth_percent_of_frequency": 4.3, "cubic_forces_at_classical_thermal_displacements_percent_of_harmonic": 22, "four_phonon_percent_of_heat_carrying_phonons_scattering": 8, "tunnelling_percent_of_conductivity": 20}, "structure": {"cell": {"a": 8.451, "c": 6.571}, "sites": [["K", "6c", 0.1444, 0.8556, 0], ["K", "6c", 0.4645, 0.5355, 0.322], ["Mg", "2b", "1/3", "2/3", 0.717], ["O", "2b", "1/3", "2/3", 0.0219], ["O", "6c", 0.2016, 0.7984, 0.6172]], "relaxed_in": "r²SCAN", "starting_structure": "a calculated one from the Materials Project"}, "ground_state": {"method": "r²SCAN", "program": "dft", "energy_above_hull_meV_per_atom": 0, "magnetic_order": "none"}, "notes_on_the_results": {"notes": ["The conductivity would be 7% higher without four-phonon scattering, and unchanged in the relaxation-time approximation.", "Our own correction for the longest sound waves, which phono3py's mesh samples poorly, gives 14% of the conductivity.", "The grains' walls are taken to scatter every phonon. The conductivity in grains includes 0.37 W/(m K) of tunnelling, which was calculated again with the walls' scattering added to the modes' widths. The values by axis within one grain include tunnelling.", "Tunnelling isn't calculated again for the mean values without four-phonon scattering and with one isotope of each element, but is held at 0.37 W/(m K).", "By the fitted force constants, the lowest optical mode at Γ is 78 cm⁻¹, moving the atoms mostly perpendicular to c, with 100% of its kinetic energy on K (60% on K2 and 39% on K1); and the lowest mode of the waves that double the cell, at M, is 47 cm⁻¹, moving the atoms mostly perpendicular to c, with 74% of its kinetic energy on K (45% on K2 and 29% on K1) and 19% on O (13% on O2). A mode can be low because its atoms are heavy, so these shares needn't show which atom is held most loosely.", "At 300 K its phonons are strongly damped. Heat then also shifts their frequencies, which is left out, and can change the value by a third or more.", "A separate calculation of its harmonic spectrum, by frozen waves, found no imaginary mode at its own wavevectors."]}, "run_times": {"this_property": ["Drawing of randomly displaced supercells: 2 s on 4 vCPUs (AMD EPYC).", "r²SCAN single point, 68 runs: from 6 s (66 atoms, 4 k-points) to 37 s (110 atoms, 2×2×2 k-mesh) on 16 vCPUs (AMD EPYC), summing to 18 min.", "r²SCAN DFPT permittivity and Born charges with their ground state (22 atoms, 4×4×4 k-mesh, further k-points of its own for the field's response): 19 s on 16 vCPUs (AMD EPYC).", "phono3py and FourPhonon, phonon Boltzmann transport with three-phonon scattering and randomly sampled four-phonon processes, after a fit of force constants to given forces (22 atoms, 343 three-phonon q-points): 3.0 min on 16 vCPUs (AMD EPYC).", "Together these used 5.8 vCPU-hours."]}}